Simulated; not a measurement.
{"formula": "Pt2CuSn4", "space_group": "R-3m", "property": "optical response and colour of a metal", "method": {"name": "r²SCAN", "program": "dft", "known_error": "In our tests on 21 metals, its reflectance near 633 nm missed the measured one by 4 percentage points in the median, but by 19 to 28 in copper, TiN and AuAl₂, and in an earlier test by 38 in VN."}, "notes": ["The spectrum is that of independent particles, without local fields or spin–orbit coupling. The free electrons' damping isn't calculated, but taken as 0.1 eV. The transitions between bands are smeared by 0.1 eV, and their lifetimes, which would smooth peaks and dips, are left out.", "A reflectance is a flat surface's at normal incidence, and the colour is that of its mirror reflection in daylight. They and ε are means over polarisations. The film is free-standing and has that mean ε, and the sunlight is AM1.5G. The sphere is far smaller than the wavelength, and a value for a range is a mean over photon energy. The dip is the lowest clear local minimum from 390 to 750 nm, and its place is only rough.", "The lowest plasmon is taken as the first energy at which ε₁ rises through zero with an ε₂ under 2, or under 5 if that zero is sharp. The strongest peak of energy loss can lie far higher. Over 8 eV ε₁ often grazes zero, so the plasmon can be many eV wide, and another zero could have counted. Its energy hasn't been tested against measurement."], "structure": {"cell": {"a": 4.339, "c": 26.901}, "sites": [["Pt", "6c", 0, 0, 0.0958], ["Cu", "3a", 0, 0, 0], ["Sn", "6c", 0, 0, 0.2014], ["Sn", "6c", 0, 0, 0.3802]], "relaxed_in": "r²SCAN", "starting_structure": "a calculated one from the Alexandria database"}, "values": {"unscreened_plasma_energy_of_free_electrons_eV": 5.91, "least_unscreened_plasma_energy_over_polarisations_eV": 4.58, "polarisation_of_plasmon_and_onset": "across c", "lowest_plasmon_eV": 14.6, "interband_onset_eV": null, "reflectance_percent": {"450 nm": 63, "550 nm": 55, "633 nm": 61, "650 nm": 63}, "permittivity_at_633_nm": {"ε1": -7.3, "ε2": 15}, "dip_in_reflectance": {"wavelength_nm": 560, "reflectance_percent": 55}, "interband_ε2": {"0.5 eV": 57, "0.75 eV": 64, "1 eV": 43, "1.25 eV": 33, "1.5 eV": 25, "2 eV": 14, "3 eV": 13, "5 eV": 7.3}, "plasmonic_quality_−ε1/ε2_at_633_nm": 0.5, "colour_CIELAB": {"L*": 80, "a*": 4, "b*": -5, "C*": 6}, "sunlight_absorbed_by_an_opaque_piece_percent": 32, "daylight_through_a_10_nm_film_percent": 26, "width_of_hyperbolic_range_eV": 0.0, "absorption_of_a_small_sphere_in_water_um2_per_um3": {"400 to 700 nm": 14, "700 to 1350 nm": 4.1}, "mean_interband_ε2_from_800_to_2500_nm": 44}, "ground_state": {"method": "r²SCAN", "program": "dft", "energy_above_hull_meV_per_atom": 12, "magnetic_order": "none"}, "notes_on_the_results": {"notes": ["The free electrons' plasma energy is 5.91 eV (6.5 across c and 4.6 along c). The plasmon is given for light polarised across c, where the crystal conducts best. With the transitions between bands, the lowest plasmon lies at 14.60 eV, where that polarisation's ε₁ rises through zero and ε₂, with the free electrons' part, is 0.82.", "Up to 8 eV, the mean ε₂ of the transitions between bands has a local peak of 20 at 2.6 eV. For light polarised across c, the ε₂ of the transitions between bands is already over 1 at 0.3 eV, the lowest energy that is looked at, so no onset is given. A clear window, in which it stays under 1 just above the plasmon, is looked for only where the plasmon lies under 5 eV.", "At 633 nm, by axis, ε is −13 + 15i across c and 4.1 + 15i along c. Depending on the polarisation, it reflects 70% across c and 44% along c, a contrast of 26 points.", "The absorption of a small sphere of it in water has no strong, clear peak between 0.5 and 5 eV, but rises to 69 μm² per μm³ by 5 eV. The sphere's plasmon needs ε₁ near −3.5 and a small ε₂.", "From 1.74 eV to 2.64 eV, ε₁ is negative for one polarisation and positive for another. But to count as hyperbolic it has to be larger in size than ε₂ in both, and no such range is 0.05 eV wide. Within that stretch it comes nearest at 2.13 eV, where ε is −7.9 + 14i across c and 8.7 + 16i along c."]}, "run_times": {"this_property": ["r²SCAN single point with independent-particle optics (7 atoms, 400 k-points, 53 empty bands, k·p interpolation between the k-points): 15 min on 4 vCPUs (AMD EPYC)."]}}